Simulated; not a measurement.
{"formula": "C10H2Cl4F3NO2", "space_group": "P-1", "property": "orbital make-up of the electronic states", "method": {"name": "r²SCAN+rVV10, with Löwdin's projections of the states", "program": "our DFT code", "known_error": "In our tests on 61 crystals, our DFT code and VASP agreed within 0.05 eV on a centre and 1 point on a share nine times in ten, but another choice of orbitals often changes a share by 10 to 60% of itself, and typically moves a centre by 0.1 eV, or by 0.3 for an early metal's d and 0.7 for a metal's p."}, "notes": ["Our DFT code projects the states on free atoms' orbitals, made orthogonal by Löwdin's method, and our own script averages over energy, so counts and shares are approximate.", "A shell's centre is the mean energy of the middle 80% of its filled states, over all its element's atoms, and its marks are the means around their 10% and 90% points. Its count includes its share of the bonds, so a formally empty shell has one too.", "Energies are from the valence-band top, and states are counted down to −12 eV. A shell may have gaps between its marks, so its centre is a mean and needn't be a level. Weight in a distant band can pull a mark far out, and the centre too.", "The shares of the highest filled and the lowest empty state are means over any states that are degenerate with them. Those within 0.3 eV can differ, since a flatter band nearby can outweigh that state.", "The rest of the states lies in shells that aren't named, such as most elements' outer s, or in no orbital, as between the atoms.", "The remaining notes are on the crystal's structure and ground state.", "In a crystal of molecules, the gap in r²SCAN+rVV10 was typically 35 to 45% narrower than by G₀W₀ in our tests."], "caution": "Some of these results are doubtful; see the notes after them.", "values": {"filled_shells": {"C 2p": {"electrons_per_atom": 2.3, "centre_eV": -5.63, "lower_mark_eV": -9.8, "upper_mark_eV": -1.2}, "H 1s": {"electrons_per_atom": 0.7, "centre_eV": -5.47, "lower_mark_eV": -9.4, "upper_mark_eV": -3.1}, "O 2p": {"electrons_per_atom": 4.6, "centre_eV": -3.16, "lower_mark_eV": -6.3, "upper_mark_eV": -0.5}, "N 2p": {"electrons_per_atom": 3.5, "centre_eV": -5.63, "lower_mark_eV": -11.1, "upper_mark_eV": -0.8}, "Cl 3p": {"electrons_per_atom": 5.0, "centre_eV": -2.85, "lower_mark_eV": -6.3, "upper_mark_eV": -0.8}, "F 2p": {"electrons_per_atom": 5.3, "centre_eV": -5.59, "lower_mark_eV": -9.4, "upper_mark_eV": -3.7}}, "shares_within_0.3_eV_of_the_valence_band_top_percent": {"C 2p": 48, "Cl 3p": 40, "O 2p": 6, "N 2p": 4, "the rest": 1}, "shares_within_0.3_eV_of_the_conduction_band_bottom_percent": {"C 2p": 68, "O 2p": 24, "Cl 3p": 5, "the rest": 3}, "shares_of_the_highest_filled_state_percent": {"C 2p": 53, "Cl 3p": 39, "O 2p": 7, "the rest": 1}, "shares_of_the_lowest_empty_state_percent": {"C 2p": 68, "O 2p": 26, "Cl 3p": 4, "the rest": 2}}, "structure": {"cell": {"a": 4.789, "b": 10.842, "c": 12.069, "alpha": 102.31, "beta": 102.35, "gamma": 92.72}, "sites": [["C", "2i", 0.0611, 0.4926, 0.2107], ["C", "2i", 0.0752, 0.3813, 0.6315], ["C", "2i", 0.0686, 0.386, 0.1253], ["C", "2i", 0.0909, 0.7266, 0.875], ["C", "2i", 0.105, 0.51, 0.7079], ["C", "2i", 0.1052, 0.9196, 0.3453], ["C", "2i", 0.2206, 0.6206, 0.239], ["C", "2i", 0.2431, 0.7308, 0.7884], ["C", "2i", 0.2434, 0.8159, 0.3976], ["C", "2i", 0.2555, 0.6205, 0.7045], ["H", "2i", 0.2094, 0.8282, 0.4856], ["H", "2i", 0.4723, 0.8256, 0.401], ["O", "2i", 0.1896, 0.341, 0.5527], ["O", "2i", 0.4046, 0.6596, 0.197], ["N", "2i", 0.122, 0.6909, 0.3323], ["Cl", "2i", 0.1034, 0.8581, 0.9823], ["Cl", "2i", 0.2632, 0.3888, 0.0222], ["Cl", "2i", 0.4212, 0.87, 0.7864], ["Cl", "2i", 0.4536, 0.6249, 0.6032], ["F", "2i", 0.1459, 0.916, 0.2383], ["F", "2i", 0.1801, 0.0877, 0.663], ["F", "2i", 0.2173, 0.0343, 0.4129]], "relaxed_in": "r²SCAN+rVV10", "starting_structure": "a measured one from the Crystallography Open Database"}, "ground_state": {"method": "r²SCAN+rVV10", "program": "our DFT code", "energy_above_hull_meV_per_atom": 145, "magnetic_order": "none"}, "notes_on_the_results": {"notes": ["What a shell has below the lowest energy that is counted, as in the 2s bands of N, O and F, is left out, so its count can be short. That limit may run through a band here, so the marks and centres of N 2p may depend on it."]}, "run_times": {"this_property": ["Our DFT code, r²SCAN+rVV10 single point with density of states (44 atoms, 54 k-points, 360-point k-mesh for the density of states): 90 s on 16 vCPUs (AMD EPYC)."]}}